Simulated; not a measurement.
{"material": "GaN with Ca on 16.7% of the cation sites and Nb on 8.33% of the cation sites, stress-free", "wanted": "its permittivity, stiffness and piezoelectric constants", "series": ["GaN with 8 X on cation sites and 4 Nb on cation sites, in a cell of 48 formula units, stress-free: the element X changes", "GaN with 2n Ca on cation sites and n Nb on cation sites, in a cell of 48 formula units, stress-free: the number n changes", "GaN with 8 Ca on cation sites and 4 X on cation sites, in a cell of 48 formula units, stress-free: the element X changes"], "method": "Plane-wave PAW DFT in our DFT code, at 0 K, in a neutral periodic cell of 48 formula units, Ga36Ca8Nb4N48, with a smooth cutoff centred at 570 eV (510 in HSE06). Structures were searched with the learned potential PET-MAD, and relaxed on the forces of r²SCAN+rVV10. The cations are in one fixed quasi-random arrangement. The cell's a and c are relaxed, and it keeps its hexagonal shape. Values in r²SCAN, PBEsol, LDA and HSE06 are each relaxed again in that functional, on its own lattice. Gaps are between the last filled and the first empty level on four k-points that include Γ, after a search for lower electronic states. Optical permittivities and Born charges are by perturbation theory, on k-points that our DFT code refines. The ions' harmonic response, the stiffness and the Berry phases are by finite differences on a shifted 2×2×2 k-mesh, and in HSE06 on those four points.", "definitions": "Permittivities are relative and at fixed strain, stiffnesses are at fixed field, and piezoelectric constants are the proper ones. All are those of one domain, with no part from moving walls, hopping defects or a change of phase. Axis 3 is c, from a cation to the anion that it bonds along c, and the tensors are averaged about it. d33f = e33/C33 and e31f = e31 − e33·C13/C33 are a clamped film's, kt² = e33²/(e33² + ε₀·ε33·C33), and the sound speed is the longitudinal one at open circuit. The effective polar frequency is that at which one vibration with all the Born charges' strength would give the ions' part of the permittivity. The shifts are means along axis 3, for a field or a strain along it, and linearity is tested only there. Coordinations are Hoppe's effective ones.", "known_errors": ["Mean errors of r²SCAN+rVV10 against measurements at room temperature, with marks that were set beforehand: undoped wurtzites' stiffness, 5% on 15 values (mark 10%); undoped wurtzites' piezoelectric constants, 17% on 6 values (mark 20%); undoped wurtzites' static permittivity, 8% on 5 values (mark 15%); d33 in wurtzite alloys other than AlScN, 57% on 4 values (mark 30%), which misses; their gain in d33, 37% on 6 changes with doping (mark 50%); wurtzites' optical permittivity, 12% on 11 values (mark 10%) and 37% on 5 changes with doping (mark 50%), which misses.", "For GaN alone, the sizes were off by these amounts: static permittivity +0 to +1% (2 values); stiffness −2 to +5% (5 values); optical permittivity +1% (1 value).", "Most alloys' measured values are films' or resonators', and laboratories differ by up to about half, so that error may not all be the method's. Strained films, GaN's piezoelectric constants and hosts other than AlN, GaN and ZnO weren't checked against measurements.", "Against denser k-meshes, in three alloys, the semilocal permittivities, stiffnesses and e33 moved by 0.2% at most, and the shears' e by under 2%.", "In 8 polar cells VASP, along our DFT code's patterns of shifts, differed on average by 12.6% in the ions' part of ε33, 1.2% in e33 and 0.3% in C33.", "In 12 nitride alloys, the standard deviation between two or three quasi-random arrangements was 0 to 8% in e33, 1 to 12% in d33f and 0 to 5% in ε33."], "phases": {"wurtzite": {"static_permittivity_33": {"r²SCAN+rVV10": 12.83, "r²SCAN": 13.03, "PBEsol": 13.71, "LDA": 13.18, "HSE06": 12.7}, "static_permittivity_11": {"r²SCAN+rVV10": 11.37, "r²SCAN": 11.46, "PBEsol": 12.07, "LDA": 11.67, "HSE06": 11.0}, "optical_permittivity_33": {"r²SCAN+rVV10": 6.01, "r²SCAN": 5.98, "PBEsol": 6.61, "LDA": 6.48, "HSE06": 5.53}, "optical_permittivity_11": {"r²SCAN+rVV10": 5.92, "r²SCAN": 5.9, "PBEsol": 6.48, "LDA": 6.37, "HSE06": 5.45}, "e33_C_per_m2": {"r²SCAN+rVV10": 1.08, "r²SCAN": 0.98, "PBEsol": 1.07, "LDA": 1.19, "HSE06": 0.96}, "e31_C_per_m2": {"r²SCAN+rVV10": -0.43, "r²SCAN": -0.4, "PBEsol": -0.42, "LDA": -0.46, "HSE06": -0.4}, "e15_C_per_m2": {"r²SCAN+rVV10": -0.32, "r²SCAN": -0.29, "PBEsol": -0.3, "LDA": -0.33, "HSE06": -0.28}, "d33_pm_per_V": {"r²SCAN+rVV10": 6.9, "r²SCAN": 6.2, "PBEsol": 7.3, "LDA": 7.7, "HSE06": 5.9}, "d31_pm_per_V": {"r²SCAN+rVV10": -3.1, "r²SCAN": -2.8, "PBEsol": -3.2, "LDA": -3.4, "HSE06": -2.6}, "d15_pm_per_V": {"r²SCAN+rVV10": -4.9, "r²SCAN": -4.3, "PBEsol": -4.8, "LDA": -5.1, "HSE06": -4.0}, "d33f_pm_per_V": {"r²SCAN+rVV10": 4.31, "r²SCAN": 3.94, "PBEsol": 4.53, "LDA": 4.75, "HSE06": 3.78}, "e31f_C_per_m2": {"r²SCAN+rVV10": -0.89, "r²SCAN": -0.81, "PBEsol": -0.88, "LDA": -0.99, "HSE06": -0.79}, "thickness_coupling_kt2_percent": {"r²SCAN+rVV10": 3.9, "r²SCAN": 3.2, "PBEsol": 3.8, "LDA": 4.6, "HSE06": 3.1}, "C33_GPa": {"r²SCAN+rVV10": 250, "r²SCAN": 249, "PBEsol": 236, "LDA": 250, "HSE06": 253}, "C11_GPa": {"r²SCAN+rVV10": 261, "r²SCAN": 259, "PBEsol": 248, "LDA": 264, "HSE06": 265}, "C12_GPa": {"r²SCAN+rVV10": 123, "r²SCAN": 119, "PBEsol": 117, "LDA": 127, "HSE06": 119}, "C13_GPa": {"r²SCAN+rVV10": 107, "r²SCAN": 103, "PBEsol": 102, "LDA": 111, "HSE06": 103}, "C44_GPa": {"r²SCAN+rVV10": 66, "r²SCAN": 67, "PBEsol": 63, "LDA": 65, "HSE06": 70}, "sound_speed_along_c_km_per_s": {"r²SCAN+rVV10": 6.96, "r²SCAN": 6.94, "PBEsol": 6.76, "LDA": 6.89, "HSE06": 6.98}, "gap_eV": {"r²SCAN+rVV10": 1.63, "r²SCAN": 1.65, "PBEsol": 1.28, "LDA": 1.34, "HSE06": 2.54}, "lattice_constants_A": {"r²SCAN+rVV10": [3.302, 5.275], "r²SCAN": [3.31, 5.29], "PBEsol": [3.305, 5.279], "LDA": [3.274, 5.227], "HSE06": [3.309, 5.286]}, "what_explains_them_in_r²SCAN+rVV10": {"c_over_a": 1.598, "mean_u": 0.3814, "least_and_most_buckling_of_a_column_A": [0.26, 0.77], "volume_per_cation_site_A3": 24.91, "density_g_per_cm3": 5.382, "by_element": {"Ga": {"coordination": 3.9, "bond_A": 1.956, "bader_charge_e": 1.64, "born_charge_11_33_e": [2.74, 2.81], "shift_against_N_pm_per_MV_per_cm": 0.31, "shift_against_N_pm_per_percent_of_strain": 0.65}, "Ca": {"coordination": 4.0, "bond_A": 2.264, "bader_charge_e": 1.45, "born_charge_11_33_e": [2.17, 2.31], "shift_against_N_pm_per_MV_per_cm": 0.39, "shift_against_N_pm_per_percent_of_strain": 2.69}, "Nb": {"coordination": 3.8, "bond_A": 1.951, "bader_charge_e": 2.33, "born_charge_11_33_e": [3.91, 4.24], "shift_against_N_pm_per_MV_per_cm": 0.26, "shift_against_N_pm_per_percent_of_strain": 1.47}, "N": {"coordination": 3.6, "bond_A": 1.972, "bader_charge_e": -1.66, "born_charge_11_33_e": [-2.74, -2.85]}}, "largest_shear_stress_that_the_held_shape_leaves_GPa": 0.6, "effective_polar_frequency_11_33_per_cm": [496, 460], "ions'_part_of_the_permittivity_33": {"linear": 6.82, "between fields of ±1 MV/cm": 6.83}, "with_the_ions_clamped": {"e33_C_per_m2": -0.83, "C33_GPa": 376}, "ions'_part_of_e33_C_per_m2": {"linear": 1.91, "between strains of ±0.5%": 1.9}}}}, "changes": {"from": "GaN, stress-free", "the wurtzite phase's static permittivity along c": {"r²SCAN+rVV10": 2.29, "r²SCAN": 2.4, "PBEsol": 2.52, "LDA": 2.48, "HSE06": 2.42, "methods_agree_on_the_sign": "yes"}, "the wurtzite phase's e33, in C/m²": {"r²SCAN+rVV10": 0.29, "r²SCAN": 0.25, "PBEsol": 0.32, "LDA": 0.38, "HSE06": 0.19, "methods_agree_on_the_sign": "yes"}, "the wurtzite phase's d33 with its plane clamped, in pm/V": {"r²SCAN+rVV10": 2.35, "r²SCAN": 2.12, "PBEsol": 2.57, "LDA": 2.77, "HSE06": 1.86, "methods_agree_on_the_sign": "yes"}, "the wurtzite phase's thickness coupling kt², in %": {"r²SCAN+rVV10": 2.3, "r²SCAN": 1.8, "PBEsol": 2.3, "LDA": 2.9, "HSE06": 1.5, "methods_agree_on_the_sign": "yes"}, "the wurtzite phase's C33, in GPa": {"r²SCAN+rVV10": -154, "r²SCAN": -150, "PBEsol": -146, "LDA": -159, "HSE06": -148, "methods_agree_on_the_sign": "yes"}}, "r²SCAN+rVV10_structure_of_the_wurtzite_phase": {"cell_A": [[9.906, 0.0, 0.0], [0.0, 11.438, 0.0], [0.0, 0.0, 10.551]], "fractional_positions": {"Ga": "0.0000 0.0034 0.9953; 0.1563 0.2542 0.9960; 0.9983 0.1599 0.2458; 0.1561 0.4120 0.2467; 0.9937 0.0005 0.5013; 0.1501 0.2538 0.4930; 0.9931 0.1683 0.7508; 0.1549 0.4180 0.7569; 0.9967 0.5012 0.9970; 0.0044 0.6618 0.2584; 0.1614 0.9224 0.2630; 0.9904 0.4928 0.5030; 0.1536 0.7536 0.5032; 0.9895 0.6607 0.7464; 0.1576 0.9251 0.7548; 0.3320 0.1759 0.2660; 0.5054 0.4113 0.2645; 0.5098 0.2474 0.4916; 0.3324 0.4980 0.0036; 0.5056 0.7478 0.9877; 0.5067 0.9253 0.2645; 0.5122 0.7500 0.5026; 0.5061 0.9151 0.7495; 0.8309 0.2450 0.9956; 0.6721 0.1585 0.2592; 0.6769 0.9949 0.5033; 0.8349 0.2490 0.5009; 0.6767 0.1612 0.7447; 0.8370 0.4158 0.7540; 0.6668 0.5060 0.9946; 0.8377 0.7482 0.9903; 0.8376 0.9224 0.2552; 0.6808 0.4940 0.5093; 0.8404 0.7529 0.5009; 0.6803 0.6677 0.7518; 0.8413 0.9151 0.7503", "Ca": "0.1473 0.7542 0.9984; 0.3337 0.0101 0.0065; 0.5001 0.2549 0.0067; 0.3348 0.9985 0.4812; 0.5061 0.4133 0.7470; 0.3227 0.4891 0.4885; 0.6754 0.9977 0.9944; 0.8371 0.4091 0.2387", "Nb": "0.3265 0.1659 0.7314; 0.3340 0.6725 0.2537; 0.3319 0.6711 0.7527; 0.6705 0.6743 0.2490", "N": "0.0029 0.9952 0.1867; 0.1663 0.2476 0.1838; 0.9956 0.1609 0.4347; 0.1313 0.4066 0.4250; 0.9975 0.0061 0.6859; 0.1548 0.2573 0.6826; 0.9979 0.1708 0.9363; 0.1641 0.4196 0.9429; 0.0224 0.5152 0.1770; 0.1714 0.7519 0.2158; 0.9976 0.6601 0.4443; 0.1382 0.9065 0.4419; 0.0000 0.4980 0.6901; 0.1606 0.7525 0.6944; 0.9745 0.6503 0.9241; 0.1535 0.9327 0.9298; 0.3342 0.0036 0.2339; 0.5052 0.2479 0.2216; 0.3270 0.1978 0.4481; 0.5270 0.4120 0.4474; 0.3326 0.9958 0.7036; 0.5022 0.2223 0.6780; 0.3109 0.1899 0.9061; 0.4998 0.4407 0.9575; 0.3330 0.5013 0.2107; 0.4993 0.7557 0.1872; 0.3355 0.6893 0.4357; 0.5298 0.9019 0.4433; 0.3077 0.5171 0.7041; 0.5069 0.7414 0.6861; 0.3424 0.6591 0.9367; 0.4955 0.8966 0.9250; 0.6687 0.9951 0.2099; 0.8326 0.2207 0.1790; 0.6739 0.1592 0.4465; 0.8331 0.4116 0.4528; 0.6735 0.9932 0.6908; 0.8358 0.2519 0.6869; 0.6798 0.1785 0.9189; 0.8314 0.4155 0.9487; 0.6478 0.5212 0.1901; 0.8413 0.7487 0.1892; 0.6742 0.6618 0.4347; 0.8372 0.9129 0.4405; 0.6923 0.5126 0.6904; 0.8360 0.7533 0.6838; 0.6712 0.6696 0.9409; 0.8587 0.9027 0.9308"}}, "run_times": ["one phase's search with PET-MAD, and its r²SCAN+rVV10 relaxations in our DFT code, 2 runs (96 atoms): 157 to 275 s each on 8 vCPUs (Intel Xeon).", "r²SCAN+rVV10 relaxations and responses to fields and strains, for 1 phase, in our DFT code (96 atoms): 4,301 s on 16 vCPUs (Intel Xeon).", "the phases relaxed again in r²SCAN, in our DFT code, with steps from PET-MAD (96 atoms): 44 s on 8 vCPUs (AMD EPYC).", "r²SCAN relaxations and responses to fields and strains, for 1 phase, in our DFT code (96 atoms): 4,901 s on 16 vCPUs (Intel Xeon).", "the phases relaxed again in PBEsol, in our DFT code, with steps from PET-MAD (96 atoms): 77 s on 8 vCPUs (Intel Xeon).", "PBEsol relaxations and responses to fields and strains, for 1 phase, in our DFT code (96 atoms): 2,022 s on 16 vCPUs (Intel Xeon).", "the phases relaxed again in LDA, in our DFT code, with steps from PET-MAD (96 atoms): 67 s on 8 vCPUs (Intel Xeon).", "LDA relaxations and responses to fields and strains, for 1 phase, in our DFT code (96 atoms): 3,182 s on 16 vCPUs (Intel Xeon).", "HSE06 relaxations and responses to fields and strains, for 1 phase, in our DFT code (96 atoms): 12,621 s on 16 vCPUs (Intel Xeon)."]}